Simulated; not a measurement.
{"property": "how strain changes a hop's barrier", "host": "diamond", "formula": "C", "defect": "an interstitial Ga", "symbol": "Ga_i", "method": "Plane-wave PAW DFT, in a supercell of 256 sites with one k-point away from Γ, Gaussian smearing of 0.01 eV and no symmetry, at 0 K and without vibrations, dispersion or spin–orbit coupling. The starts are the lowest form and the highest saddle of the lowest path for long-range travel that a search with elastic bands had found in r²SCAN, without strain and with an older build. r²SCAN relaxed the atoms to 0.005 eV/Å without strain, and to 0.01 at each strain of the series. The saddle, to twice those forces, came from a minimum-mode search that tested its curvature and order once but not its ends, and was mostly followed by relaxations across that mode and our own Newton steps along it. HSE06 and PBEsol each moved the atoms again, without strain. Each method has its own lattice and elastic constants, and its cutoff's middle is 450 eV in r²SCAN, 390 eV in HSE06 and 390 eV in PBEsol. Each relaxed cell was searched for lower electronic states. A strained one starts from the unstrained structure and magnetic order, so another form may come lower under strain. Dipoles come from the stress less the perfect supercell's, averaged over the defect's own symmetry. Charged formation energies have Kumagai and Oba's correction, with r²SCAN's static permittivity and its slope in the strain. Their dipoles take the band edge's own slope, in place of the program's estimated offset. A barrier is a plain difference of energies.", "known_error": "This kind missed its check against measurements. The main methods missed five measured migration volumes, all small, by 93% of their mean size on average. Only one was in a host with a gap, germanium, where r²SCAN has the right sign but over twice the size. No saddle's anisotropy was checked. A migration volume can depend on the supercell's size, mostly in oxides and Ge. In r²SCAN a larger supercell changed 13 of 77 migration volumes by over 10% and 0.5 Å³, with a median of 19% among those. Ten of them were among the 32 in oxides, and two among the five in Ge.", "definitions": "Strain and stress are positive in tension. The conventional cell's a lies along x and its b in the plane of x and y, and tensors are listed as xx, yy, zz, yz, xz and xy. The elastic dipole is minus the formation energy's slope in the strain, with the atoms' chemical potentials fixed. The relaxation volume is that energy's slope in the pressure, where 1 Å³ is 6.24 meV/GPa. It's the crystal's change of volume at a fixed number of sites. An atom's listed neighbours are only its nearest, and may leave out bonds that are over about a tenth longer. A charged defect's values depend on where its electrons go, and have the Fermi level tied to the valence band's top unless they name the conduction band. Where a strain splits either edge, dipoles and slopes take its mean. The barrier is the saddle's energy over the lowest form's, which needn't lie beside it, and leaves out the defect's formation. The migration dipole is the saddle's less the mean over the lowest form's orientations, and a positive migration volume means that pressure raises the barrier. Under biaxial strain the crystal is a film on the named plane with a free face, and under uniaxial stress a bar along the named direction with free sides, both by linear elasticity. Planes or directions that are alike in r²SCAN are listed apart where another method tells them apart. They may be alike only by chance. Otherwise that method's state has less symmetry, or a slight distortion was averaged away in r²SCAN, and then which of them is singled out is arbitrary. Slopes are for the printed orientation under each equivalent plane or direction. The series takes at each sign the one that lowers the energy most, as if the defect could turn, and does so for the form and the saddle separately, so it gives the easiest copy of this hop, which needn't be enough for long-range travel. The barrier's slopes hold only while a strain splits the lowest form's orientations by less than kT.", "notes": ["In its lowest form the added Ga has taken a site of C, and the lattice nearby has made room for the C that it ousted.", "Another path's top lay within 0.15 eV of this saddle, and could come lower under strain.", "This charge needn't be the stable one at a given Fermi level.", "Without strain, one such path runs only along one line, or any equivalent one, and the search found none as low that spreads further.", "At a biaxial strain of -2% in r²SCAN, the saddle may have changed its form, as an atom moved 0.26 Å and its energy is 142 meV lower than the stresses account for."], "host_crystal": {"space_group": "Fd-3m", "a_b_c_Å": {"r²SCAN": [3.56, 3.56, 3.56], "HSE06": [3.545, 3.545, 3.545], "PBEsol": [3.554, 3.554, 3.554]}, "volume_per_atom_Å3": {"r²SCAN": 5.64, "HSE06": 5.57, "PBEsol": 5.61}, "bulk_modulus_GPa": {"r²SCAN": 451, "HSE06": 471, "PBEsol": 451}, "elastic_constants_in_r²SCAN_GPa": {"C11": 1113, "C12": 120, "C44": 588}, "band_gap_eV": {"r²SCAN": 4.36, "HSE06": 5.33, "PBEsol": 4.03}, "gap_under_pressure_meV_per_GPa": {"r²SCAN": 5.1, "HSE06": 5.3, "PBEsol": 5.0}}, "lowest_form": {"charge": 1, "net_spin_μB": 0, "structure_in_r²SCAN": {"point_group_within_0.04_Å": "m", "in_words": "One Ga has 4 C at 1.79 to 1.89 Å and 1 C at 2.13 Å, and lies on a site of C, which in the perfect crystal has 4 neighbours at a mean 1.54 Å. One C has 1 C at 1.30 Å and 2 C at 1.47 Å, and lies 0.59 Å from a site of C, which in the perfect crystal has 4 neighbours at a mean 1.54 Å. One C lies between the sites, with 3 C at 1.30 to 1.38 Å. The host's other largest moves are C by 0.44 Å.", "nearest_atoms_Å": ["C 0.55 0.36 0.36", "C -0.64 0.74 0.74", "Ga 0.09 -1.11 -1.11", "C -1.04 1.63 1.63", "C -1.22 -0.14 -0.14", "C 1.10 1.48 -0.41", "C 1.10 -0.41 1.48", "C 1.10 -2.23 -0.15", "C 1.10 -0.15 -2.23", "C -0.97 -2.16 -2.16"]}, "Bader_charges_and_volumes_in_r²SCAN": "Ga +1.29 e and 7.4 Å³; C -0.10 e and 5.5 Å³; C -0.19 e and 5.4 Å³", "elastic_dipole_eV": {"r²SCAN": [79.9, 46.5, 46.5, -6.3, -10.1, -10.1], "HSE06": [77.3, 49.1, 49.1, -4.7, -10.4, -10.4], "PBEsol": [77.7, 45.3, 45.3, -6.2, -9.5, -9.5]}, "relaxation_volume_Å3": {"r²SCAN": 20.5, "HSE06": 19.9, "PBEsol": 19.9}, "relaxation_volume_with_the_Fermi_level_at_the_conduction_band_Å3": {"r²SCAN": 21.3, "HSE06": 20.8, "PBEsol": 20.7}}, "saddle": {"charge": 1, "net_spin_μB": 0, "structure_in_r²SCAN": {"point_group_within_0.04_Å": "m", "in_words": "One Ga lies between the sites, with 7 C at 1.73 to 1.92 Å and 2 C at 2.15 Å. One C has 3 C at 1.38 to 1.47 Å and 1 Ga at 1.73 Å, and lies 0.69 Å from a site of C, which in the perfect crystal has 4 neighbours at a mean 1.54 Å. The host's other largest moves are C by 0.42 Å, C by 0.42 Å and C by 0.33 Å.", "nearest_atoms_Å": ["C -0.58 0.26 0.58", "Ga 0.58 -0.26 -0.58", "C -1.13 1.40 1.13", "C 0.50 -0.43 1.29", "C -1.29 -0.43 -0.50", "C 0.98 1.43 -0.98", "C 0.03 -1.53 -1.82", "C 1.82 -1.53 -0.03", "C 1.85 0.44 -1.85", "C 0.87 -0.54 -2.70", "C 2.70 -0.54 -0.87"]}, "Bader_charges_and_volumes_in_r²SCAN": "Ga +1.62 e and 5.7 Å³; C -0.27 e and 5.5 Å³", "elastic_dipole_eV": {"r²SCAN": [60.0, 48.5, 60.0, 2.9, -42.1, -2.9], "HSE06": [56.8, 48.1, 56.7, -9.3, -33.1, 12.5], "PBEsol": [59.0, 47.9, 59.0, 3.7, -41.1, -3.7]}, "relaxation_volume_Å3": {"r²SCAN": 20.0, "HSE06": 18.3, "PBEsol": 19.6}, "relaxation_volume_with_the_Fermi_level_at_the_conduction_band_Å3": {"r²SCAN": 20.8, "HSE06": 19.2, "PBEsol": 20.4}}, "hop": {"largest_moves_between_its_ends": "Ga by (-0.6, 0.0, -0.6) Å", "barrier_eV": {"r²SCAN": 3.56, "HSE06": 3.37, "PBEsol": 3.35}, "migration_dipole_eV": {"r²SCAN": [2.4, -9.1, 2.4, 2.9, -42.1, -2.9], "PBEsol": [2.9, -8.2, 2.9, 3.7, -41.1, -3.7]}, "migration_volume_Å3": {"r²SCAN": -0.5, "HSE06": -1.6, "PBEsol": -0.3}, "slopes_of_the_barrier": {"meV_per_%_of_biaxial_strain": {"(0 0 1), (1 0 0)": {"r²SCAN": 72, "HSE06": 117, "PBEsol": 61}, "(0 1 0)": {"r²SCAN": -68, "HSE06": 10, "PBEsol": -79}}, "meV_per_%_of_strain_under_uniaxial_stress": {"[1 1 0]": {"r²SCAN": 65, "HSE06": -68, "PBEsol": 68}, "[1 -1 0]": {"r²SCAN": 6, "HSE06": 184, "PBEsol": -8}, "[1 0 -1]": {"r²SCAN": -460, "HSE06": -330, "PBEsol": -454}, "[0 1 1]": {"r²SCAN": 6, "HSE06": 153, "PBEsol": -8}, "[1 0 1]": {"r²SCAN": 393, "HSE06": 340, "PBEsol": 376}, "[0 1 -1]": {"r²SCAN": 65, "HSE06": -36, "PBEsol": 68}}}, "classical_rates_with_an_assumed_prefactor_of_1e13_per_s": {"at_400_°C": {"log10_of_hops_per_s": {"r²SCAN": -13.6, "HSE06": -12.2, "PBEsol": -12.1}, "factor_at_1_GPa_of_pressure": {"r²SCAN": 1.1, "HSE06": 1.2, "PBEsol": 1.0}, "range_of_the_methods_in_decades": 1.6}, "at_1000_°C": {"log10_of_hops_per_s": {"r²SCAN": -1.1, "HSE06": -0.3, "PBEsol": -0.2}, "factor_at_1_GPa_of_pressure": {"r²SCAN": 1.0, "HSE06": 1.1, "PBEsol": 1.0}, "range_of_the_methods_in_decades": 0.8}}}, "series_in_r²SCAN": {"hydrostatic_pressure": {"volume_change_%": [-1.5, 0.0, 1.5], "pressure_GPa": [6.97, 0.0, -6.56], "lowest_form": {"mean_distance_from_Ga_to_its_4_nearest_C_Å": [1.816, 1.824, 1.833]}, "saddle": {"mean_distance_from_Ga_to_its_7_nearest_C_Å": [1.838, 1.847, 1.857]}, "barrier_eV": [3.534, 3.557, 3.577]}, "biaxial_strain_on_(0 0 1)_unless_another_is_named": {"strain_%": [-2.0, -1.0, 0.0, 1.0, 2.0], "stress_GPa": [-26.07, -12.54, 0.0, 11.62, 22.38], "volume_change_per_unit_strain": 1.78, "lowest_form": {"plane": ["(1 0 0)", "(1 0 0)", null, "(0 0 1)", "(0 0 1)"], "mean_distance_from_Ga_to_its_4_nearest_C_Å": [1.806, 1.815, 1.824, 1.835, 1.846]}, "saddle": {"plane": ["(0 0 1)", "(0 0 1)", null, "(0 1 0)", "(0 1 0)"], "mean_distance_from_Ga_to_its_7_nearest_C_Å": [1.833, 1.836, 1.847, 1.858, 1.869]}, "barrier_eV": [3.819, 3.764, 3.557, 3.635, 3.733]}, "uniaxial_stress_along_[1 1 0]_unless_another_is_named": {"strain_%": [-1.0, 0.0, 1.0], "stress_GPa": [-12.3, 0.0, 11.54], "volume_change_per_unit_strain": 0.88, "lowest_form": {"direction": ["[0 1 1]", null, "[1 -1 0]"], "mean_distance_from_Ga_to_its_4_nearest_C_Å": [1.82, 1.824, 1.83]}, "saddle": {"direction": ["[1 0 1]", null, "[1 0 -1]"], "mean_distance_from_Ga_to_its_7_nearest_C_Å": [1.845, 1.847, 1.856]}, "barrier_eV": [3.363, 3.557, 3.276]}}, "run_times": ["r²SCAN relaxation and search for lower states of the perfect supercell, in the DFT code (256 atoms): 114 s on 8 vCPUs (AMD EPYC).", "r²SCAN relaxation and search for lower states, in the DFT code (257 atoms): 184 s on 8 vCPUs (AMD EPYC).", "r²SCAN relaxations and searches for lower states under strain of the perfect supercell, in the DFT code, 8 runs (256 atoms): 126 to 241 s each on 8 vCPUs (AMD EPYC).", "r²SCAN relaxations and searches for lower states under strain, in the DFT code (257 atoms): 978 s on 8 vCPUs (AMD EPYC).", "r²SCAN saddle search and search for lower states, in the DFT code (257 atoms): 697 s on 8 vCPUs (AMD EPYC).", "r²SCAN saddle searches and searches for lower states under strain, in the DFT code (257 atoms): 1,511 s on 8 vCPUs (AMD EPYC).", "HSE06 relaxation and search for lower states of the perfect supercell, in the DFT code (256 atoms): 571 s on 8 vCPUs (AMD EPYC).", "HSE06 relaxation and search for lower states, in the DFT code (257 atoms): 31 s on one H200.", "HSE06 saddle search and search for lower states, in the DFT code (257 atoms): 85 s on one H200.", "PBEsol relaxation and search for lower states of the perfect supercell, in the DFT code (256 atoms): 39 s on 8 vCPUs (AMD EPYC).", "PBEsol relaxation and search for lower states, in the DFT code (257 atoms): 105 s on 8 vCPUs (AMD EPYC).", "PBEsol saddle search and search for lower states, in the DFT code (257 atoms): 93 s on 8 vCPUs (AMD EPYC)."]}